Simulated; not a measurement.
{"formula": "Ti4Nb3Sn", "space_group": "P4/mmm", "property": "Mössbauer parameters", "of": {"nucleus": "119Sn"}, "method": {"name": "r²SCAN", "program": "dft", "known_error": "In our tests its isomer shifts missed 27 measured ones by 0.12 mm/s on average, and its splittings were typically a quarter off, and too large for tin(II)."}, "notes": ["The parameters are for atoms at rest. Velocities are for the γ ray of 23.87 keV. The splitting has the sign of eQVzz, for the excited level's tabulated quadrupole moment Q of −132 mb (Stone, IAEA, INDC(NDS)-0833, 2021).", "The hyperfine field rests on the calculated magnetic order, leaves out its orbital and dipolar parts, and isn't given as a value. At Sb in Pd₂MnSb it was 15% too large (Phys. Rev. C 13, OSTI 7362589).", "The isomer shift is against CaSnO₃ or SnO₂, from the density at the nucleus by a straight line that is fitted to the measured shifts of 27 sites. How well it ranks similar crystals hasn't been tested.", "Spin–orbit coupling is left out, which can move the gradients at and beside Sn. In our tests it moved some heavy elements' by next to nothing, and Bi's in Bi₂Se₃ by over half.", "The gradients are those of the magnetic state, whose order, uneven filling of the orbitals or slight distortion can give a site a gradient or an asymmetry that the structure's symmetry forbids.", "The remaining notes are on the crystal's structure and ground state.", "r²SCAN can give a metal moments that are too large, or that the real one lacks, and can choose the wrong order."], "structure": {"cell": {"a": 4.646, "c": 6.62}, "sites": [["Ti", "4i", 0, 0.5, 0.2386], ["Nb", "1a", 0, 0, 0], ["Nb", "1b", 0, 0, 0.5], ["Nb", "1c", 0.5, 0.5, 0], ["Sn", "1d", 0.5, 0.5, 0.5]], "relaxed_in": "r²SCAN", "starting_structure": "a calculated one from the Alexandria database"}, "values": {"sites": {"Sn": {"isomer_shift_mm_per_s": 1.45, "quadrupole_splitting_mm_per_s": -0.07, "Vzz_1e21_V_per_m2": 0.88, "asymmetry": 0, "Vzz_axis": "along c", "contact_hyperfine_field_T": null}}}, "ground_state": {"method": "r²SCAN", "program": "dft", "energy_above_hull_meV_per_atom": 49, "magnetic_order": "antiferromagnetic"}, "notes_on_the_results": {"notes": ["At Sn the calculation gives a contact hyperfine field of zero.", "By Löwdin's projections, Sn's valence shell holds 1.31 s and 3.27 p electrons, of which the p orbital along the axis of Vzz holds 1.07 electrons, and the two across it 1.10 each on average. These counts move charge from anions to cations, so they compare only between sites with like neighbours, and to about 0.03 electron. In our tests an imbalance of under 0.2 electron followed the gradient poorly. In a few test crystals an s electron was worth about +3.6 mm/s of shift, and a p electron −0.4."]}, "run_times": {"this_property": ["r²SCAN single point with electric field gradients, 2 runs (8 atoms, spin-polarised): 71 s (1,280 k-points) and 1.9 min (2,704 k-points) on 16 vCPUs (AMD EPYC).", "r²SCAN single point (8 atoms, 640 k-points, spin-polarised): 2.2 min on 4 vCPUs (AMD EPYC).", "Together these used 58 vCPU-minutes."]}}